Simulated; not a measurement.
{"formula": "ScHf5Zn6", "space_group": "Immm", "property": "electric field gradients and quadrupole couplings", "method": {"name": "r²SCAN", "program": "dft", "known_error": "In our tests on 74 crystals, 83 quadrupole couplings of various elements lay typically 10% from the measured ones, and within 25% four times in five, though small ones can be far off."}, "notes": ["The gradients are for atoms at rest. Vzz is the tensor's principal value of largest size. A coupling is the size of eQVzz/h, for the isotope's tabulated quadrupole moment Q (Stone, IAEA, INDC(NDS)-0833, 2021). A site's number counts its element's sites in the structure's order.", "Spin–orbit coupling is left out, which can move the gradients at and beside Hf. In our tests it moved some heavy elements' by next to nothing, and Bi's in Bi₂Se₃ by over half."], "structure": {"cell": {"a": 4.646, "b": 6.57, "c": 13.937}, "sites": [["Sc", "2a", 0, 0, 0], ["Hf", "2d", 0.5, 0, 0.5], ["Hf", "4i", 0, 0, 0.3351], ["Hf", "4j", 0.5, 0, 0.1689], ["Zn", "4h", 0, 0.2559, 0.5], ["Zn", "8l", 0, 0.2475, 0.166]], "relaxed_in": "r²SCAN", "starting_structure": "a calculated one from the Alexandria database"}, "values": {"sites": {"Sc": {"Vzz_1e21_V_per_m2": -0.4, "asymmetry": 0.57, "Vzz_axis": "along a", "isotope": "45Sc", "quadrupole_coupling_size_MHz": 2.14, "highest_NQR_line_MHz": 0.443}, "Hf1": {"Vzz_1e21_V_per_m2": 6.73, "asymmetry": 0.14, "isotope": "177Hf", "quadrupole_coupling_size_MHz": 548, "highest_NQR_line_MHz": 117}, "Hf2": {"Vzz_1e21_V_per_m2": -0.98, "asymmetry": 0.46, "isotope": "177Hf", "quadrupole_coupling_size_MHz": 80.0, "highest_NQR_line_MHz": 16.8}, "Hf3": {"Vzz_1e21_V_per_m2": -3.35, "asymmetry": 0.15, "isotope": "177Hf", "quadrupole_coupling_size_MHz": 273, "highest_NQR_line_MHz": 58.4}, "Zn1": {"Vzz_1e21_V_per_m2": 1.03, "asymmetry": 0.48, "isotope": "67Zn", "quadrupole_coupling_size_MHz": 3.05, "highest_NQR_line_MHz": 0.878}, "Zn2": {"Vzz_1e21_V_per_m2": 0.92, "asymmetry": 0.13, "isotope": "67Zn", "quadrupole_coupling_size_MHz": 2.7, "highest_NQR_line_MHz": 0.807}}}, "ground_state": {"method": "r²SCAN", "program": "dft", "energy_above_hull_meV_per_atom": 22, "magnetic_order": "none"}, "notes_on_the_results": {"notes": ["At Hf1, Hf2, Hf3, Zn1 and Zn2, a coarser mesh of k-points may change the gradient by up to a quarter, or by 0.04 × 10²¹ V/m² where it is small."]}, "run_times": {"this_property": ["r²SCAN single point with electric field gradients, 2 runs (12 atoms): 14 s (432 k-points) and 24 s (960 k-points) on 16 vCPUs (AMD EPYC)."]}}